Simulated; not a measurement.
{"what": "Modifying a surface, as before an etch: added S, on bare Cu(100)", "coverage": "12 S atoms in the cell, which is 11.8 per nm², or 3/4 for each (1×1) cell of the unreconstructed face", "series": "The coverage changes, through 1, 4, 8, 12 and 16 in the cell.", "method": "Plane-wave PAW DFT in our DFT code, with a smooth cutoff centred on 570 eV, a Γ-centred 3×3 mesh, a dipole correction, and Gaussian smearing of 0.2 eV, extrapolated to zero. Slabs and gases were relaxed in r²SCAN+rVV10. RPBE and rev-vdW-DF2 are single points on the r²SCAN+rVV10 structures and lattice, and of those only rev-vdW-DF2 has dispersion. The cell keeps the untreated lattice, so a modified layer can be strained. Energies have no zero-point, thermal or spin–orbit terms, and none is a barrier. Each slab's energy had a search for lower electronic states, spin-polarised ones included. Each gas is the lowest of a few shapes, in each functional's own lowest spin, which needn't be the measured ground state.", "starting_surface": "Cu₈₀, over 101.4 Å². The slab was cut from the bulk crystal, with 5 atomic layers. The lowest 2 are held at the bulk's places.", "search": "Basin hopping with short anneals, on the learned potentials PET-MAD-XS and PET-MAD-S (1.6), which have no spin, tried 17,295 structures, with the added atoms on the surface, in its bonds and beneath it. From the lowest, 200 more were tried on another learned potential. The lowest structures on like materials, at a lower coverage (repeated at other sites) and with other added elements were also tried here, first on a learned potential. The surface's own atoms could move, but none was added or lost. A structure didn't count if a molecule had come off, if two like added atoms had bonded, if one lay among the held atoms, or if it stood over 6 Å above the starting top. DFT calculated 20 of them and relaxed 11, with PET-MAD-S choosing the optimiser's steps. DFT ranked them without spin, apart from the few that had a search for lower states, and then tried 18 of the others again with spin. The lowest in this cell needn't be the real surface's form, nor one that it can reach.", "known_errors": "This kind's check against measurements passed for structures, and missed for energies and levels. In r²SCAN+rVV10, 25 bond lengths of adatoms on metals, Si and Ge were off by a mean 1.3% (0.03 Å), and the commonest site was right in all 30 layers, though for I on Ni(100) the lowest structure was a rebuilt one, and not the measured overlayer. It overbound H, O, Cl and I on metals by a mean 12% of the bond to the free atom (0.41 eV in 14 cases, against a mark of 8%), and by 28% in the four with a halogen. On those 14, rev-vdW-DF2 erred by 12% and RPBE by 5%. They take the lowest calculated coverage, which can be below the measured one. In r²SCAN+rVV10, eight changes of a work function, ionisation energy or electron affinity were off by a mean 38% (0.51 eV, against a mark of 25%), and 11 of 12 measured signs were right. The largest error was 87% (2.6 eV), for O on diamond, where the search found a rebuilt layer that the real surface needn't have. Against nine measured enthalpies of reactions among main-group gases, the bare electronic energies were off by a mean 2% (0.16 eV) in r²SCAN+rVV10, 8% in RPBE, 5% in rev-vdW-DF2 and 2% in HSE06. Against four of tungsten's fluorides, which also lack spin–orbit coupling, r²SCAN+rVV10 overbound by a mean 7% (0.9 eV). Removal energies haven't been checked against measurements, and aren't etch rates. They can jump by several eV between coverages, with how well the hole heals. Of about 1,600 whose remaining atoms another calculation also reached, a fifth were over 10% lower with the rest in its lowest known form. RPBE's removal energies can be far below the others'. In one test each on Si, TiN and HfO₂, relaxing the slabs in RPBE at its own volume raised them by 1, 5 and 19% (up to 0.65 eV), which closed under a fifth of that difference. A second search, twice as hard and from another seed, ended over 0.05 eV a cell above or below the first in 3 of 78 plain overlayers, and in 33 of 76 rebuilt layers. Those 33 differed by a median 3% of the mean reaction energy (0.04 eV), and four by over 10%. On the same structures and one k-point, VASP differed from our DFT code by a mean 0.7% in both 173 reaction energies (0.01 eV) and 100 removal energies (0.03 eV). Lower structures can still have been missed. A rebuilt layer's shift of levels depends on the structure that its search ended in, which all the methods share. In 76 such layers a second search moved it by a mean 22% (0.24 eV) in r²SCAN+rVV10, and by up to 2 eV, with a change of sign. It moved 78 plain overlayers' shifts by a mean 4%, and seven of those by 0.05 to 0.5 eV.", "lowest_structure_in_r²SCAN+rVV10": "Back bonds broken in the cell: 50. Added atoms that lie beneath a neighbour: 6. Atoms other than H, N, O, S and halogens that lie over 1.2 Å from the starting places that they best match: 12 Cu (up to 3.0 Å; 10 lifted by over 1.5 Å, and at most 3.0). With so many moved, another matching of the atoms could give far fewer broken and new bonds. New bonds among the surface's own atoms: 2 Cu–Cu.", "reaction_energies_eV (negative is downhill)": [{"reaction": "1/2 S₂(g) → S(surface)", "mean_from_the_starting_surface": {"r²SCAN+rVV10": -1.83, "RPBE": -1.26, "rev-vdW-DF2": -1.66}, "methods_on_its_sign": "they agree", "mean_from_8_to_12_in_the_cell": {"r²SCAN+rVV10": -0.94, "RPBE": -0.93, "rev-vdW-DF2": -1.02}}, {"reaction": "S(g) → S(surface)", "mean_from_the_starting_surface": {"r²SCAN+rVV10": -4.26, "RPBE": -3.6, "rev-vdW-DF2": -4.12}, "methods_on_its_sign": "they agree"}, {"reaction": "H₂S(g) → S(surface) + H₂(g)", "mean_from_the_starting_surface": {"r²SCAN+rVV10": -1.02, "RPBE": -0.49, "rev-vdW-DF2": -0.89}, "methods_on_its_sign": "they agree"}], "taking_off_an_atom": {"about": "The energy to take one atom of the surface into the gas, alone or with ligands from within 5 Å. PET-MAD-S ranked up to 12 unlike atoms that have enough within that reach, mostly with only their own and the nearest others, and DFT relaxed what the easiest of those left behind. That had no further search, so each value is an upper bound on its reaction's energy in this cell. A lone atom was taken from a modified site. Bonds and moves are net changes, since a like atom can drop into the hole. Only these products were tried.", "from_this_surface": [{"leaves_as": "Cu(g)", "its_unpaired_electrons_in_r²SCAN+rVV10": 1, "energy_eV": {"r²SCAN+rVV10": 4.44, "RPBE": 3.14, "rev-vdW-DF2": 3.84}, "methods_on_the_sign": "they agree", "bonds_cut": {"Cu–Cu": 6, "Cu–S": 3}, "net_bonds_gained_by_the_rest": {"Cu–S": 1}, "atoms_tried": 8, "largest_move_of_the_rest_Å": 0.37}], "from_the_starting_surface": [{"leaves_as": "Cu(g)", "its_unpaired_electrons_in_r²SCAN+rVV10": 1, "energy_eV": {"r²SCAN+rVV10": 4.73, "RPBE": 3.5, "rev-vdW-DF2": 4.13}, "methods_on_the_sign": "they agree", "bonds_cut": {"Cu–Cu": 8}, "atoms_tried": 1, "largest_move_of_the_rest_Å": 0.03}]}, "the_modified_layer": {"about": "All in r²SCAN+rVV10, as means over each group. For the surface's own atoms, two numbers are the values before and after the modification. Bonds are judged by distance. A back bond joins two of the starting surface's atoms, other than H and terminal groups, and counts as broken once it's 25% longer or another atom has gone into it. ICOHP (more negative for a stronger covalent bond, and not a bond energy) and the bond order ICOBI come from our DFT code's own, still provisional projection, and compare only between bonds of the same elements. Bader's charges are left out where their basins are in doubt. Löwdin's depend on the projection, and show only trends.", "added_atoms": [{"atoms": "4 S, bonded to 6 Cu, with at least one of those over 0.6 Å above it", "height_over_those_Å": 0.52, "Bader_charge_e": -0.77, "Löwdin_charge_e": -0.76, "S–Cu": {"length_Å": 2.357, "range_Å": [2.24, 2.73], "ICOHP_eV": -1.52, "ICOBI": 0.2}}, {"atoms": "4 S, bonded to 4 Cu", "height_over_those_Å": 0.91, "Bader_charge_e": -0.73, "Löwdin_charge_e": -0.7, "S–Cu": {"length_Å": 2.202, "range_Å": [2.15, 2.29], "ICOHP_eV": -2.39, "ICOBI": 0.37}}, {"atoms": "2 S, bonded to 5 Cu, with at least one of those over 0.6 Å above it", "height_over_those_Å": 1.02, "Bader_charge_e": -0.72, "Löwdin_charge_e": -0.74, "S–Cu": {"length_Å": 2.334, "range_Å": [2.23, 2.44], "ICOHP_eV": -1.64, "ICOBI": 0.23}}, {"atoms": "2 S, bonded to 5 Cu", "height_over_those_Å": 0.69, "Bader_charge_e": -0.75, "Löwdin_charge_e": -0.73, "S–Cu": {"length_Å": 2.319, "range_Å": [2.17, 2.43], "ICOHP_eV": -1.84, "ICOBI": 0.28}}], "lowest_and_highest_added_atom_over_the_starting_top_Å": [-0.32, 3.57], "mean_distance_to_the_nearest_like_added_atom_Å": {"S": 3.63}, "the_surface's_atoms": [{"atoms": "10 Cu, bonded to 1 S of the added atoms", "rise_Å": -0.01, "Bader_charge_e": [0.02, 0.12], "change_of_Löwdin_charge_e": 0.12, "back_bonds_an_atom": {"before": 12.0, "kept": 9.4, "broken": 2.6}, "kept_back_bonds": {"to": "Cu", "length_Å": [2.515, 2.522], "ICOHP_eV": [-0.82, -0.83], "ICOBI": [0.103, 0.108]}}, {"atoms": "7 Cu, bonded to 2 S of the added atoms", "rise_Å": 0.05, "Bader_charge_e": [0.01, 0.24], "change_of_Löwdin_charge_e": 0.23, "back_bonds_an_atom": {"before": 10.9, "kept": 8.0, "broken": 2.9}, "kept_back_bonds": {"to": "Cu", "length_Å": [2.514, 2.547], "ICOHP_eV": [-0.84, -0.77], "ICOBI": [0.108, 0.105]}}, {"atoms": "6 lifted Cu, bonded to 2 S of the added atoms", "rise_Å": 2.74, "Bader_charge_e": [-0.02, 0.38], "change_of_Löwdin_charge_e": 0.37, "back_bonds_an_atom": {"before": 8.0, "kept": 3.7, "broken": 4.3, "new": {"Cu": 0.3}}, "kept_back_bonds": {"to": "Cu", "length_Å": [2.518, 2.624], "ICOHP_eV": [-1.09, -0.62], "ICOBI": [0.152, 0.099]}}, {"atoms": "4 Cu, bonded to 3 S of the added atoms", "rise_Å": 0.41, "Bader_charge_e": [-0.02, 0.45], "change_of_Löwdin_charge_e": 0.44, "back_bonds_an_atom": {"before": 8.0, "kept": 5.5, "broken": 2.5}, "kept_back_bonds": {"to": "Cu", "length_Å": [2.498, 2.682], "ICOHP_eV": [-0.89, -0.52], "ICOBI": [0.127, 0.078]}}, {"atoms": "4 lifted Cu, bonded to 3 S of the added atoms", "rise_Å": 1.87, "Bader_charge_e": [-0.02, 0.47], "change_of_Löwdin_charge_e": 0.45, "back_bonds_an_atom": {"before": 8.0, "kept": 3.5, "broken": 4.5, "new": {"Cu": 0.5}}, "kept_back_bonds": {"to": "Cu", "length_Å": [2.517, 2.674], "ICOHP_eV": [-1.09, -0.5], "ICOBI": [0.152, 0.077]}}], "broken_back_bonds_in_the_cell": 50}, "levels_eV": {"work_function_before_and_after": {"r²SCAN+rVV10": [4.59, 5.44], "RPBE": [4.34, 5.12], "rev-vdW-DF2": [4.76, 5.45]}, "its_change": {"r²SCAN+rVV10": 0.84, "RPBE": 0.78, "rev-vdW-DF2": 0.7}}, "other_structures": {"others_that_r²SCAN+rVV10_relaxed_to_within_0.01_to_0.2_eV_a_cell": 3, "some_with_other_sites_or_bonds (which needn't be the next lowest)": [{"r²SCAN+rVV10_energy_above_this_one_eV_a_cell": 0.08, "added_atoms": "5 S bonded to 7 Cu, with at least one of those over 0.6 Å above it; 3 S bonded to 4 Cu; 2 S bonded to 5 Cu; 1 S bonded to 3 Cu; 1 S bonded to 5 Cu, with at least one of those over 0.6 Å above it. Broken bonds of the surface's own: 51. New ones: 14."}]}, "structure": {"about": "Relaxed in r²SCAN+rVV10, in Cartesian Å, and without its 32 deepest atoms.", "cell": [[10.07, 0.0, 0.0], [0.0, 10.07, 0.0], [0.0, 0.0, 27.0]], "added": ["S 0.37 9.74 12.66", "S 9.71 5.37 12.66", "S 3.04 2.80 11.92", "S 7.03 2.24 11.92", "S 3.18 7.15 11.04", "S 6.90 7.97 11.04", "S 5.30 4.40 9.56", "S 4.77 0.65 9.55", "S 1.48 3.68 8.86", "S 8.59 1.35 8.86", "S 1.23 8.91 8.76", "S 8.84 6.20 8.76"], "others": ["Cu 8.92 1.17 12.12", "Cu 1.15 3.87 12.12", "Cu 1.46 1.34 11.87", "Cu 8.62 3.70 11.87", "Cu 1.24 6.29 11.48", "Cu 8.84 8.83 11.48", "Cu 1.39 8.74 10.99", "Cu 8.68 6.38 10.99", "Cu 3.32 4.79 10.93", "Cu 6.76 0.26 10.92", "Cu 3.12 2.22 9.71", "Cu 6.95 2.82 9.70", "Cu 6.49 6.33 9.30", "Cu 3.58 8.79 9.29", "Cu 3.91 6.33 9.09", "Cu 6.16 8.78 9.09", "Cu 5.03 2.51 7.60", "Cu 10.07 2.52 7.44", "Cu 5.08 5.02 7.37", "Cu 4.99 0.01 7.37", "Cu 2.56 5.05 7.37", "Cu 7.51 10.06 7.37", "Cu 10.01 0.05 7.36", "Cu 0.06 4.99 7.36", "Cu 0.00 7.55 7.36", "Cu 7.56 4.98 7.35", "Cu 2.51 0.05 7.35", "Cu 2.53 7.53 7.35", "Cu 7.54 7.58 7.35", "Cu 5.04 7.55 7.33", "Cu 2.55 2.50 7.30", "Cu 7.52 2.54 7.30", "Cu 3.78 6.28 5.60", "Cu 6.29 3.76 5.60", "Cu 3.78 1.27 5.60", "Cu 6.29 8.83 5.60", "Cu 3.82 3.76 5.58", "Cu 6.25 1.27 5.57", "Cu 1.27 6.29 5.56", "Cu 8.80 8.81 5.56", "Cu 8.82 3.78 5.56", "Cu 1.25 1.26 5.56", "Cu 6.30 6.28 5.55", "Cu 1.26 3.77 5.55", "Cu 8.81 1.27 5.55", "Cu 3.77 8.82 5.55", "Cu 8.83 6.29 5.55", "Cu 1.24 8.81 5.55"]}, "run_times": ["r²SCAN+rVV10 relaxation of the starting surface in our DFT code, with other functionals' single points (80 atoms): 1,246 s on 16 vCPUs (AMD EPYC).", "r²SCAN+rVV10 relaxations of a gas in our DFT code, with other functionals' single points, 5 runs (1 to 3 atoms): 29 to 671 s each on 8 vCPUs (AMD EPYC).", "relaxations with the treatment undone, on the learned potential PET-MAD-S (1.6): 36 s on 32 vCPUs (AMD EPYC).", "r²SCAN+rVV10 relaxations of the surfaces that products leave behind, in our DFT code, with other functionals' single points, 2 runs (79 to 91 atoms): 640 to 1,115 s each on 32 vCPUs (AMD EPYC).", "basin hopping on the learned potentials PET-MAD-XS and PET-MAD-S (1.6), 2 runs (92 atoms): 1,464 to 2,230 s each on 16 vCPUs (AMD EPYC).", "random changes to structures, with no calculation: 7 s on 4 vCPUs (AMD EPYC).", "relaxations with a learned potential, and not DFT, 4 runs (92 atoms): 1 to 34 s each on one shared H100.", "r²SCAN+rVV10 relaxations of a coverage's candidates in our DFT code, with other functionals' single points, 2 runs (92 atoms): 10,089 to 15,268 s each on 32 vCPUs (Intel Xeon)."]}